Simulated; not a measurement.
{"material": "amorphous SiO₂/largely crystalline HfO₂ with an oxide layer of 75% Ti and 25% W", "family": "dipole layers between amorphous silica and largely crystalline hafnia", "design": {"dopant": "W", "codopant": "Ti", "share": 75}, "added_cations_1e14_per_cm2": {"Ti": 5.44, "W": 1.81}, "method": "Learned potentials made this structure. NEP89 quenched the two films, and PET-MAD relaxed them, and then, with every mass set to 25 u, melted the middle of the stack at 5000 K, held it at 3200 K for 4.5 ps, cooled it to 1400 K in 9 ps and then to 100 K, and relaxed it. r²SCAN at 500 eV (PAW, Γ point, dipole correction) then relaxed it for up to 12 steps, towards 0.12 eV/Å. Atoms tagged 0 stayed where the potentials put them, and those tagged 2 moved as one body. The undoped stacks' and crystalline oxides' values were calculated beforehand in the DFT code, with the same PAW files. A threshold shift is the vacuum step of a blank, which is the same stack with a layer of HfO₂, less this stack's.", "check_against_measurements": "This method missed its check: for six elements, differences between mean shifts were 0.32 V off, where 0.25 was allowed and predicting no change gives 0.44. That supports a large change's direction, and not its size. The other quantities are unchecked. Measured with Ti alone, in other stacks: about +0.25 V for 1 nm of its oxide (Maeng et al., Applied Physics Letters 96, 082905, 2010). No measured shift was compared for W.", "limits": "There is no silicon channel, gate metal or fixed charge, and the layer was put at the interface by hand. The potentials have no explicit long-range electrostatics. PET-MAD's energies favour large dipoles more than r²SCAN's do, so it probably exaggerates differences between layers. The slab's free faces can set its gap. The melt's height is fixed by an assumed volume for each oxide, which the added thickness mostly repeats.", "note": "This is one small glass. Its step scatters from glass to glass by 0.6 to 1.2 V, depending on the layer, so only the mean of many is a prediction. A state's shares are as the DFT code divides it among the atoms, and another division would give other shares.", "zero_of_the_shifts": "The blank only adds HfO₂ to HfO₂, which should shift nothing, yet its vacuum step lies 0.26 ± 0.05 V from that of the stack with no layer, for an unknown cause. So the zero of these shifts is unsure by about that much, and those from the blank were mostly more negative than the measured ones. This layer's mean shift is negative from the blank and positive from the stack with no layer, so the calculation doesn't show which way it moves a threshold.", "threshold_shift_of_all_cells_V": {"mean": -0.244, "standard_error": 0.078, "cells": 125, "mean_from_the_stack_with_no_layer": 0.011}, "r2SCAN": {"vacuum_step_hafnia_less_silica_eV": -1.047, "slab_gap_eV": 2.841, "highest_filled_state_shares": {"O": 0.95, "Si": 0.0, "Hf": 0.05, "Ti": 0.0, "W": 0.0}, "lowest_empty_state_shares": {"O": 0.37, "Si": 0.03, "Hf": 0.0, "Ti": 0.11, "W": 0.49}, "threshold_shift_V": -0.849, "largest_force_left_eV_per_angstrom": 0.07, "dopants": {"Ti": {"effective_coordination_number": 5.09, "oxygen_bond_angstrom": 1.923, "share_of_its_oxygens_on_Si": 0.21, "share_of_its_oxygens_on_Hf": 0.67}, "W": {"effective_coordination_number": 4.81, "oxygen_bond_angstrom": 1.848, "share_of_its_oxygens_on_Si": 0.45, "share_of_its_oxygens_on_Hf": 0.36}}, "Si_O_Si_bridges": 42, "oxygens_on_one_Si": 12, "O_O_bonds": 0}, "structure_from_the_learned_potentials": {"cell_angstrom": [10.5, 10.5, 29.0], "elements": "O O O O Si Si O Si Si Si Si O O Si O O O O Si O O O Si O O O Si Si O Si Si Si Si O O O O Si O O O Si O Si O O O O Si O O O O O O Si Si O Si O O O O O Si O O O O Si O O Hf O O O O O O O O O O O O O O Hf O Hf O Hf O O Hf O O O O O Hf Hf O Hf O O O O O Hf O Hf Hf Hf O Hf O Hf O Hf O O O O O O Hf Hf Hf O Hf O O O Hf Hf Hf O O O O Hf Hf O O O O Ti W O Ti Ti Ti O O Ti O O O O W O O Ti O O O O O O", "tags": "11100110101111110100100100100100010101110111101110000011010011101010010111211112112221122211221212112121222222211222121212121112221211212112111211111111111111111111111111", "positions_angstrom": [[1.733, 4.588, 11.145], [1.914, 8.065, 10.763], [3.812, 7.687, 15.536], [1.158, 9.436, 7.107], [10.282, 9.322, 7.913], [8.682, 7.206, 12.636], [1.487, 2.48, 16.612], [3.871, 9.848, 6.421], [2.384, 3.929, 12.53], [7.702, 5.45, 6.373], [3.507, 0.332, 9.313], [4.933, 7.286, 10.929], [0.33, 6.455, 9.779], [6.658, 0.499, 12.145], [6.313, 9.807, 11.076], [8.202, 10.416, 15.823], [6.388, 6.367, 6.174], [10.491, 1.538, 11.463], [8.786, 3.986, 8.766], [4.925, 8.612, 6.251], [10.382, 4.137, 9.09], [4.45, 1.598, 8.743], [5.206, 7.167, 6.934], [8.831, 3.033, 13.253], [5.641, 7.363, 8.499], [8.546, 9.056, 5.333], [5.856, 8.395, 11.75], [4.771, 2.083, 7.23], [7.656, 3.997, 5.638], [1.095, 5.016, 9.678], [1.164, 9.407, 5.495], [3.706, 4.853, 7.83], [9.131, 0.048, 5.736], [4.736, 5.031, 9.129], [3.899, 6.18, 6.894], [8.165, 3.719, 10.221], [9.299, 10.493, 7.366], [7.616, 4.854, 11.239], [5.534, 1.682, 12.247], [7.158, 7.686, 12.332], [9.624, 7.906, 7.453], [9.335, 1.613, 12.625], [1.902, 10.298, 12.38], [5.44, 3.233, 12.846], [3.799, 9.86, 10.586], [0.422, 7.996, 5.087], [2.146, 1.067, 9.958], [6.989, 5.979, 10.259], [5.533, 6.331, 9.714], [3.931, 3.467, 6.998], [6.352, 2.299, 7.097], [4.395, 0.877, 6.186], [0.125, 0.099, 5.03], [2.744, 9.601, 5.236], [6.945, 10.154, 13.51], [1.555, 1.204, 11.48], [9.46, 7.758, 5.817], [8.087, 1.081, 11.747], [7.792, 2.586, 6.444], [8.871, 6.288, 5.597], [8.715, 5.639, 12.145], [6.424, 4.209, 12.041], [9.83, 7.975, 11.745], [8.246, 1.367, 5.454], [6.896, 9.883, 15.088], [8.867, 2.793, 7.655], [2.202, 2.322, 12.42], [2.251, 5.004, 8.528], [7.91, 5.144, 7.978], [0.305, 7.899, 10.463], [3.472, 9.816, 8.009], [10.452, 9.171, 9.51], [4.458, 0.938, 19.844], [3.175, 1.074, 18.25], [1.5, 9.532, 23.968], [9.386, 5.094, 15.599], [8.909, 9.509, 20.147], [7.07, 5.24, 14.895], [2.898, 0.263, 15.899], [6.742, 6.033, 23.97], [0.914, 0.476, 18.936], [4.671, 8.846, 12.813], [1.814, 7.781, 22.151], [9.557, 9.536, 23.918], [9.554, 6.041, 23.925], [7.189, 3.09, 16.432], [2.958, 4.263, 18.483], [5.594, 0.784, 23.539], [4.344, 4.291, 21.958], [8.186, 6.037, 22.448], [8.339, 2.544, 20.319], [1.871, 6.057, 18.475], [4.344, 0.784, 21.952], [7.07, 4.286, 22.155], [0.665, 4.112, 15.877], [7.069, 0.785, 22.154], [6.098, 7.899, 18.724], [4.3, 6.044, 23.916], [0.463, 4.423, 18.003], [3.147, 2.48, 20.312], [5.598, 4.285, 23.542], [4.484, 7.65, 19.862], [7.068, 7.785, 22.157], [4.478, 4.233, 19.824], [1.817, 0.784, 22.15], [9.596, 0.785, 21.964], [9.556, 2.535, 23.919], [6.743, 9.535, 23.97], [1.815, 4.288, 22.145], [2.932, 9.533, 22.434], [4.301, 9.536, 23.907], [9.636, 0.918, 19.779], [1.883, 9.803, 17.654], [0.352, 0.783, 23.545], [9.596, 4.288, 21.965], [5.594, 7.784, 23.543], [1.762, 4.568, 13.92], [0.352, 4.284, 23.546], [8.132, 4.444, 18.534], [0.35, 7.782, 23.549], [0.419, 10.054, 16.398], [1.498, 6.03, 23.969], [1.025, 8.086, 18.488], [1.499, 2.537, 23.962], [6.278, 6.2, 16.91], [0.325, 2.713, 19.978], [1.74, 2.623, 18.562], [2.935, 6.035, 22.437], [8.184, 9.535, 22.446], [4.302, 2.536, 23.906], [9.682, 4.386, 19.801], [6.743, 2.535, 23.966], [5.694, 2.573, 20.083], [4.222, 9.443, 17.495], [8.186, 2.535, 22.445], [9.636, 7.692, 19.571], [2.933, 2.536, 22.432], [5.674, 4.229, 18.122], [5.696, 5.876, 20.118], [9.597, 7.782, 21.964], [3.11, 6.07, 20.31], [8.094, 6.717, 15.861], [7.149, 2.579, 18.488], [4.344, 7.784, 21.954], [9.653, 2.652, 15.674], [2.463, 7.579, 13.269], [6.001, 3.159, 14.35], [9.779, 0.762, 15.702], [4.372, 0.95, 16.621], [1.738, 5.937, 16.284], [5.677, 4.339, 16.058], [5.013, 7.923, 16.922], [8.16, 3.655, 14.909], [8.915, 7.47, 14.197], [8.644, 7.108, 17.865], [2.919, 6.285, 14.885], [0.382, 6.058, 19.926], [8.345, 6.197, 20.287], [9.885, 0.705, 13.865], [6.602, 8.387, 15.664], [2.942, 8.842, 12.073], [4.232, 5.142, 15.222], [4.406, 2.685, 16.315], [6.943, 5.991, 18.734], [3.68, 7.037, 18.084], [5.7, 1.0, 18.152], [5.632, 0.315, 15.486], [4.01, 4.0, 12.601], [3.638, 9.525, 20.228], [8.728, 1.345, 18.093]]}, "structure_after_r2SCAN": {"cell_angstrom": [10.5, 10.5, 29.0], "elements": "O O O O Si Si O Si Si Si Si O O Si O O O O Si O O O Si O O O Si Si O Si Si Si Si O O O O Si O O O Si O Si O O O O Si O O O O O O Si Si O Si O O O O O Si O O O O Si O O Hf O O O O O O O O O O O O O O Hf O Hf O Hf O O Hf O O O O O Hf Hf O Hf O O O O O Hf O Hf Hf Hf O Hf O Hf O Hf O O O O O O Hf Hf Hf O Hf O O O Hf Hf Hf O O O O Hf Hf O O O O Ti W O Ti Ti Ti O O Ti O O O O W O O Ti O O O O O O", "tags": "11100110101111110100100100100100010101110111101110000011010011101010010111211112112221122211221212112121222222211222121212121112221211212112111211111111111111111111111111", "positions_angstrom": [[1.693, 4.624, 11.101], [1.932, 8.062, 10.688], [3.837, 7.794, 15.332], [1.158, 9.436, 7.107], [10.282, 9.322, 7.913], [8.663, 7.257, 12.552], [1.49, 2.621, 16.424], [3.871, 9.848, 6.421], [2.33, 3.937, 12.461], [7.702, 5.45, 6.373], [3.486, 0.358, 9.281], [4.907, 7.26, 10.912], [0.328, 6.48, 9.696], [6.628, 0.516, 11.94], [6.265, 9.774, 10.94], [8.21, 10.561, 15.647], [6.388, 6.367, 6.174], [10.429, 1.608, 11.223], [8.786, 3.986, 8.766], [4.925, 8.612, 6.251], [10.376, 4.141, 9.07], [4.45, 1.598, 8.743], [5.206, 7.167, 6.934], [8.714, 3.068, 12.993], [5.641, 7.363, 8.499], [8.546, 9.056, 5.333], [5.819, 8.402, 11.698], [4.771, 2.083, 7.23], [7.656, 3.997, 5.638], [1.077, 5.037, 9.639], [1.164, 9.407, 5.495], [3.706, 4.853, 7.83], [9.131, 0.048, 5.736], [4.75, 5.022, 9.114], [3.899, 6.18, 6.894], [8.165, 3.732, 10.213], [9.299, 10.493, 7.366], [7.602, 4.884, 11.203], [5.507, 1.698, 12.08], [7.12, 7.718, 12.306], [9.624, 7.906, 7.453], [9.242, 1.669, 12.352], [1.802, 10.329, 12.263], [5.405, 3.24, 12.695], [3.771, 9.898, 10.56], [0.422, 7.996, 5.087], [2.143, 1.119, 9.896], [7.023, 6.027, 10.212], [5.542, 6.323, 9.703], [3.931, 3.467, 6.998], [6.352, 2.299, 7.097], [4.395, 0.877, 6.186], [0.125, 0.099, 5.03], [2.744, 9.601, 5.236], [6.979, 10.232, 13.32], [1.477, 1.245, 11.384], [9.46, 7.758, 5.817], [8.027, 1.101, 11.449], [7.792, 2.586, 6.444], [8.871, 6.288, 5.597], [8.685, 5.67, 12.129], [6.316, 4.27, 11.877], [9.805, 7.982, 11.641], [8.246, 1.367, 5.454], [6.919, 10.008, 14.903], [8.867, 2.793, 7.655], [2.041, 2.344, 12.402], [2.251, 5.004, 8.528], [7.91, 5.144, 7.978], [0.318, 7.909, 10.401], [3.472, 9.816, 8.009], [10.478, 9.215, 9.499], [4.49, 1.11, 19.615], [3.198, 1.225, 18.028], [1.562, 9.731, 23.736], [9.352, 5.178, 15.421], [8.932, 9.696, 19.932], [7.057, 5.351, 14.67], [2.918, 0.432, 15.65], [6.805, 6.233, 23.739], [0.912, 0.653, 18.67], [4.63, 8.886, 12.744], [1.877, 7.98, 21.92], [9.62, 9.736, 23.687], [9.616, 6.24, 23.694], [7.231, 3.24, 16.23], [2.968, 4.439, 18.267], [5.657, 0.983, 23.308], [4.407, 4.49, 21.726], [8.249, 6.236, 22.217], [8.37, 2.741, 20.09], [1.89, 6.225, 18.274], [4.407, 0.983, 21.721], [7.132, 4.485, 21.923], [0.648, 4.229, 15.707], [7.132, 0.984, 21.923], [6.123, 8.072, 18.493], [4.363, 6.243, 23.684], [0.464, 4.574, 17.81], [3.184, 2.658, 20.074], [5.661, 4.484, 23.311], [4.51, 7.838, 19.63], [7.131, 7.985, 21.926], [4.501, 4.407, 19.593], [1.88, 0.983, 21.919], [9.659, 0.984, 21.733], [9.619, 2.734, 23.688], [6.806, 9.735, 23.739], [1.877, 4.487, 21.914], [2.995, 9.732, 22.203], [4.364, 9.736, 23.676], [9.662, 1.099, 19.551], [1.889, 9.979, 17.401], [0.414, 0.982, 23.314], [9.658, 4.487, 21.734], [5.656, 7.984, 23.312], [1.739, 4.638, 13.822], [0.415, 4.483, 23.315], [8.134, 4.617, 18.314], [0.412, 7.982, 23.318], [0.451, 10.189, 16.116], [1.561, 6.229, 23.737], [1.047, 8.267, 18.255], [1.562, 2.736, 23.73], [6.279, 6.335, 16.701], [0.353, 2.884, 19.777], [1.768, 2.783, 18.368], [2.997, 6.234, 22.206], [8.247, 9.735, 22.215], [4.364, 2.735, 23.675], [9.704, 4.56, 19.57], [6.806, 2.734, 23.735], [5.724, 2.749, 19.874], [4.214, 9.59, 17.262], [8.249, 2.734, 22.214], [9.67, 7.885, 19.338], [2.996, 2.736, 22.201], [5.67, 4.37, 17.894], [5.723, 6.052, 19.891], [9.659, 7.981, 21.733], [3.144, 6.26, 20.083], [8.098, 6.809, 15.685], [7.164, 2.739, 18.282], [4.406, 7.983, 21.723], [9.69, 2.749, 15.361], [2.381, 7.658, 13.2], [6.011, 3.215, 14.179], [9.794, 0.872, 15.404], [4.39, 1.084, 16.402], [1.738, 6.075, 16.112], [5.673, 4.464, 15.847], [5.033, 8.07, 16.704], [8.133, 3.757, 14.687], [8.971, 7.592, 14.082], [8.664, 7.272, 17.648], [2.908, 6.399, 14.732], [0.4, 6.242, 19.701], [8.376, 6.388, 20.054], [9.8, 0.743, 13.575], [6.625, 8.514, 15.469], [2.9, 8.9, 11.999], [4.24, 5.248, 15.01], [4.422, 2.821, 16.11], [6.973, 6.166, 18.531], [3.71, 7.192, 17.865], [5.722, 1.149, 17.934], [5.652, 0.448, 15.268], [3.947, 3.934, 12.478], [3.667, 9.708, 20.003], [8.73, 1.521, 17.887]]}, "run_times": ["melt and quench of 2 cells with the learned potential PET-MAD, 64 runs (170 atoms): 3,708 to 6,446 s each on 4 vCPUs (AMD EPYC).", "r²SCAN relaxation, 128 runs (170 atoms): 111 to 1,023 s each on 16 vCPUs (AMD EPYC, Intel Xeon).", "HSE06 single point, 4 runs (170 atoms): 633 to 946 s each on 16 vCPUs (AMD EPYC, Intel Xeon)."]}